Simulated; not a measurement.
{"formula": "Ca3HfZr2N6", "space_group": "C2/m", "property": "point defect", "of": {"defect": "C on N's site", "site": ["N", "4i", 0.1744, 0, 0.0638]}, "method": {"name": "HSE06 supercell at one k-point, with the atoms held where r²SCAN left them after a search in PBEsol, and corrected for its size", "program": "VASP 6.6.1, with our DFT code for the band gap and the permittivities, and pydefect 0.10.1 for the correction"}, "notes": ["Each charge's spin was chosen at a k-point that splits degenerate levels, and in PBEsol unless another came close there, so a higher one may be the true one. Only the nearest neighbours are listed, so longer bonds may be left out."], "caution": "Some of these results are doubtful; see the notes after them.", "values": {"host_band_gap_eV": 1.41}, "structure": {"cell": {"a": 14.691, "b": 3.3, "c": 6.767, "beta": 105.31}, "sites": [["Ca", "2a", 0, 0, 0], ["Ca", "4i", 0.3335, 0, 0.6664], ["Hf", "2c", 0, 0, 0.5], ["Zr", "4i", 0.3337, 0, 0.1672], ["N", "4i", 0.1578, 0, 0.6016], ["N", "4i", 0.1744, 0, 0.0638], ["N", "4i", 0.4927, 0, 0.2718]], "relaxed_in": "r²SCAN", "starting_structure": "a calculated one from the Alexandria database"}, "ground_state": {"method": "r²SCAN", "program": "our DFT code", "energy_above_hull_meV_per_atom": 1, "magnetic_order": "none"}, "notes_on_the_results": {"notes": ["Charges from +3 to −1 were calculated, in a supercell of 72 atoms whose images lie 9.9 Å apart. There, at one mean-value k-point, away from Γ, VASP relaxed 18 defect structures with PBEsol, and then, with r²SCAN, the best at each charge that the defect held. A relaxation stops, often at its first step in the second functional, once it is predicted to gain under 4 meV more in the first or 8 meV in the second, and that gain is counted. One that runs out of steps may have up to 50 meV left. The size correction (after Kumagai and Oba) uses a static permittivity of 29 to 93 by axis. Of three sites it is on the one that is lowest at a charge of −1, by 0.04 and 0.06 eV in PBEsol. Its other charges were started only there, and on another site its levels may differ.", "VASP then ran HSE06 on six of the defect's structures and on the perfect cell, with the atoms held. Those are the states that were stable in r²SCAN or might become so, and the hybrid hasn't tested any other charge. The valence-band top is the perfect cell's highest level, moved by r²SCAN's step from its k-point to the true top, and the gap of 1.4 eV is HSE06's by our DFT code. These values leave out spin–orbit coupling, which narrows the ground state's gap by 0.02 eV.", "As the Fermi level rises through the gap, the defect's charge goes from +3 to +1, then 0, then −1. (+3/+1) lies 0.26 eV above the valence-band top and 1.15 eV below the conduction-band bottom. It takes more than one electron at once (negative U), and there the charge +2 lies 0.66 eV higher. (+1/0) lies 0.33 eV above the valence-band top and 1.09 eV below the conduction-band bottom. (0/−1) lies 0.55 eV above the valence-band top and 0.86 eV below the conduction-band bottom.", "Counting from the valence-band top, the study from r²SCAN's energies, in the same gap, has (+3/+1) at 0.04 eV; (+1/0) at 0.36 eV; (0/−1) at 0.60 eV. Not all of that study's levels are settled.", "At a charge of −1, it has 3 Zr at 2.22 to 2.25 Å and 3 Ca at 2.51 Å, where N had 3 Zr at 2.26 Å and 3 Ca at 2.49 Å. At a charge of 0, with one unpaired electron and 49% of the atoms' spin on one C, it has 3 Zr at 2.26 to 2.31 Å and 3 Ca at 2.52 Å, where N had 3 Zr at 2.26 Å and 3 Ca at 2.49 Å. At a charge of +1, with two unpaired electrons and 51% of the atoms' spin on one C, it has 3 Zr at 2.36 Å and 3 Ca at 2.52 Å, where N had 3 Zr at 2.26 Å and 3 Ca at 2.49 Å. At a charge of +3, it has 1 N at 1.35 Å, 2 Zr at 2.08 Å and 1 Ca at 2.61 Å, where N had 3 Zr at 2.26 Å and 3 Ca at 2.49 Å (of which 2 Ca are now 3.79 Å away and 1 Zr is now 3.28 Å away), and lies 1.5 Å off the site.", "That near the valence-band top, and at so high a charge, (+3/+1) may not lie in the gap at all, given the error of the correction for the cell's size.", "The charge 0 is stable by only 0.11 eV, which is within this method's error, so it may not be stable at all.", "The remaining notes are on the crystal's structure and ground state.", "At its size, the gap in r²SCAN is typically 20 to 40% too narrow, by our tests, and can be under half the real one."], "on_the_method": {"known_error": "Only two deep acceptors' levels were checked, which were 0.06 and 0.13 eV deeper than measured."}}, "run_times": {"this_property": ["Our DFT code, r²SCAN single point (12 atoms, 64 k-points): 11 s on 4 vCPUs (AMD EPYC).", "Our DFT code, HSE06 single point with band energies (12 atoms, 96 k-points, bands at 2 k-points): 52 min on 16 vCPUs (AMD EPYC).", "Our DFT code, r²SCAN single point with band energies (12 atoms, 135 k-points, bands at 4 k-points): 20 s on 4 vCPUs (Intel Xeon).", "Our DFT code, r²SCAN DFPT Γ-point phonons, permittivity and Born charges with their ground state (12 atoms, 160 k-points, further k-points of its own for the field's response): 89 s on 16 vCPUs (AMD EPYC).", "pydefect, finite-size charge corrections, 30 runs: 2 to 4 s each on 4 vCPUs, summing to 74 s.", "Its runs, timed or not, include those on the perfect crystal, and the semilocal search for the defect's structures."]}}